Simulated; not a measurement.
{"material": "amorphous Fe₄₈Co₂₂Ni₁₉P₁₁", "nominal_atomic_percent": {"Co": 22.0, "Fe": 48.0, "Ni": 19.0, "P": 11.0}, "how_its_cells_were_made": "The learned potential PET-OMat-S 1.0 cooled 4 melts of about 100 atoms (starting temperature 1600 to 1900 K) at 18 to 56 K/ps, with its pressure corrected to DFT's, to 45% of their starting temperature, and then to 300 K in a few ps. VASP, in r²SCAN at one k-point, with collinear spin from a ferromagnetic start, then relaxed each glass's atoms and volume at 0 K. So fast a quench leaves more disorder than a real glass has, and the composition may really crystallise or unmix.", "cell": "Number 4 of 4. One cell's values scatter about the glass's.", "atoms_in_the_cell": {"Co": 23, "Fe": 49, "Ni": 19, "P": 11}, "structure": {"method": "A learned potential's quench, relaxed in r²SCAN by VASP.", "cubic_cell_side_angstrom": 10.583, "positions_angstrom": {"Co": [[5.56, 4.05, 7.85], [3.24, 8.43, 4.12], [5.54, 7.01, 1.41], [1.39, 5.15, 10.05], [10.56, 0.32, 7.03], [3.72, 4.72, 9.42], [5.94, 5.44, 9.77], [10.53, 2.27, 3.13], [7.49, 5.77, 1.09], [6.89, 7.77, 10.32], [6.39, 0.5, 5.14], [3.32, 2.75, 7.39], [0.48, 1.11, 9.67], [10.53, 8.1, 2.39], [9.74, 3.09, 9.77], [2.96, 3.64, 1.0], [2.09, 5.0, 7.4], [2.42, 6.95, 8.87], [0.74, 2.72, 7.51], [4.1, 0.01, 3.02], [4.4, 6.13, 7.66], [8.64, 6.56, 7.18], [7.89, 4.28, 8.17]], "Fe": [[3.56, 8.65, 1.31], [8.89, 1.51, 1.01], [5.24, 4.49, 1.32], [0.65, 3.08, 0.97], [1.23, 7.46, 0.43], [4.45, 2.39, 9.62], [7.33, 3.39, 10.25], [2.18, 9.26, 9.79], [9.05, 2.25, 7.68], [10.18, 4.47, 4.02], [9.15, 6.22, 2.68], [10.53, 7.13, 8.81], [6.85, 6.69, 3.73], [3.71, 1.51, 4.98], [0.75, 5.56, 1.87], [7.5, 2.6, 5.92], [2.43, 1.68, 2.86], [4.51, 7.65, 9.81], [4.01, 4.59, 5.87], [8.93, 3.84, 1.85], [9.25, 4.27, 6.18], [6.7, 0.35, 2.44], [4.32, 10.48, 9.95], [3.72, 3.7, 3.38], [8.26, 2.01, 3.64], [0.38, 6.32, 6.21], [9.25, 7.59, 0.35], [7.65, 4.36, 3.91], [8.05, 9.79, 0.42], [0.93, 8.45, 4.79], [7.11, 8.47, 5.97], [9.63, 8.69, 6.59], [1.97, 3.01, 9.4], [1.69, 3.59, 5.35], [4.92, 6.99, 5.4], [8.96, 0.12, 5.08], [2.55, 1.02, 0.41], [9.72, 5.29, 0.09], [9.39, 10.23, 2.69], [4.79, 9.44, 5.69], [6.69, 5.42, 6.16], [2.08, 5.82, 4.47], [1.81, 9.71, 2.53], [10.44, 4.76, 8.2], [2.45, 0.61, 8.26], [8.6, 0.63, 9.27], [5.72, 2.48, 3.92], [6.33, 7.33, 7.88], [6.26, 9.67, 8.8]], "Ni": [[10.09, 2.2, 5.43], [5.47, 8.62, 3.28], [5.68, 9.45, 0.92], [3.86, 8.83, 7.87], [8.46, 8.67, 8.65], [7.77, 0.02, 7.1], [6.49, 1.03, 10.57], [9.08, 8.17, 4.28], [4.67, 1.89, 1.55], [7.7, 8.22, 2.11], [2.54, 9.99, 5.95], [0.75, 0.25, 4.43], [4.17, 6.3, 3.13], [3.28, 6.11, 0.8], [2.74, 7.21, 6.31], [6.64, 1.89, 8.29], [0.0, 9.68, 0.45], [4.73, 0.52, 7.45], [1.3, 8.65, 7.44]], "P": [[1.56, 3.86, 3.03], [10.47, 9.59, 8.85], [6.83, 2.57, 1.76], [5.32, 2.31, 6.36], [2.16, 7.26, 2.59], [0.52, 0.83, 1.59], [7.38, 9.46, 3.94], [8.15, 6.27, 9.27], [1.69, 1.41, 6.04], [5.48, 4.89, 4.12], [8.76, 6.18, 5.01]]}}, "density": {"method": "The volume that VASP's r²SCAN gave after the learned potential's quench.", "known_error": "Against 31 measured amorphous metals it was 3% high on average, and its root-mean-square error in a change was 9%.", "g_per_cm3": 7.77}}